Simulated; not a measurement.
{"formula": "Ag2HfF7", "space_group": "C2/c", "property": "Bader charges", "method": {"name": "r²SCAN, with Bader's analysis of the density", "program": "our DFT code", "known_error": "In our tests on over 100 crystals, our DFT code's and VASP's mean charges of an element differed by 0.01 e in the median, and by about 0.3 e at most, in perchlorates, where our DFT code's match a calculation with all the electrons."}, "notes": ["Sites are numbered by element in the order of the structure's list, and are given only where an element's atoms differ by 0.05 e or more.", "A Bader charge is not an oxidation state: in a salt it's usually smaller, and in an alloy it also counts how the atoms share the space.", "Our own script averages the atoms' charges, and gives any maximum of the density on a bond between two like atoms of a non-metal or metalloid to those atoms.", "The values leave out spin–orbit coupling.", "The remaining notes are on the crystal's structure and ground state.", "r²SCAN can choose the wrong magnetic order, or give one to a crystal that really has none."], "caution": "The crystal's structure or ground state is in some doubt; see the notes after the results.", "structure": {"cell": {"a": 11.885, "b": 6.285, "c": 7.378, "beta": 120.18}, "sites": [["Ag", "8f", 0.1643, -0.0049, 0.2274], ["Hf", "4e", 0, 0.5054, 0.25], ["F", "4e", 0, 0.884, 0.25], ["F", "8f", 0.0753, 0.3588, 0.054], ["F", "8f", 0.1214, 0.2628, 0.4203], ["F", "8f", 0.1837, 0.3696, 0.8267]], "relaxed_in": "r²SCAN", "starting_structure": "a calculated one from the Alexandria database"}, "values": {"mean_charges_e": {"Ag": 1.09, "Hf": 2.92, "F": -0.73}, "charges_of_unlike_sites_e": {"F1": -0.66, "F2": -0.76, "F3": -0.74, "F4": -0.72}, "mean_basin_volumes_Å3": {"Ag": 16.3, "Hf": 9.0, "F": 11.1}}, "ground_state": {"method": "r²SCAN", "program": "our DFT code", "energy_above_hull_meV_per_atom": 18, "magnetic_order": "ferromagnetic", "kind_of_order_is_decided_in_this_method": false}, "notes_on_the_results": {"notes": ["The remaining notes are on the crystal's structure and ground state.", "The crystal's relaxation moved far from the starting structure.", "The magnetic order is undecided, since the lowest states are too close to rank with confidence.", "The gap depends on the order: in r²SCAN and on the same k-points, another state, with opposed spins and no net moment, has a gap that is 0.12 eV wider.", "Without a U, the gap in r²SCAN of a compound with moments on an open d shell can be several times too narrow."]}, "run_times": {"this_property": ["Our DFT code, r²SCAN single point with Bader charges (20 atoms, 180 k-points, spin-polarised): 41 s on 16 vCPUs (AMD EPYC)."]}}